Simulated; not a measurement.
{"formula": "NbMnNi2", "space_group": "P4/mmm", "property": "magnetic moments under pressure", "method": {"name": "r²SCAN, from cells of slightly less and more volume with the shape and atoms relaxed, at 0 K", "program": "dft", "known_error": "In our tests of r²SCAN on three strongly magnetic metals, the net moment's fall with pressure was within 12% of the measured one in two of them, but three times too small in YFe₂, and in 29 crystals whose d ln m/d ln V was 1 or more, another meta-GGA found no magnetic order in half, and typically differed by a factor of two in the rest."}, "notes": ["The remaining notes are on the crystal's structure and ground state.", "r²SCAN can give a metal moments that are too large, or that the real one lacks, and can choose the wrong order."], "values": {"log_moment_slope_with_log_volume": 1.55, "hydrostatic_bulk_modulus_GPa": 175}, "structure": {"cell": {"a": 3.669, "c": 3.756}, "sites": [["Nb", "1a", 0, 0, 0], ["Mn", "1c", 0.5, 0.5, 0], ["Ni", "2e", 0, 0.5, 0.5]], "relaxed_in": "r²SCAN", "starting_structure": "a calculated one from the Alexandria database"}, "ground_state": {"method": "r²SCAN", "program": "dft", "energy_above_hull_meV_per_atom": 101, "magnetic_order": "ferrimagnetic"}, "notes_on_the_results": {"notes": ["With 2% less and more volume (steps of 0.02 in ln V), and the shape and atoms relaxed, in the same magnetic order, the pressure changes by +3.68 and −3.32 GPa, which is a bulk modulus of 175 GPa. Each 1% of volume changes a by 0.40% and c by 0.21%.", "The integral of the spin density's size, which is 1.07 μB per atom, changes by −3.11% when squeezed and by +3.09% when stretched, so d ln m/d ln V is 1.55. The net moment changes by −0.007 and +0.006 μB per formula unit."]}, "run_times": {"this_property": ["r²SCAN relaxation in a fixed cell, 7 runs (4 atoms, 3,888 k-points, spin-polarised, 1 step): 6 to 17 s each on 16 vCPUs, summing to 85 s."]}}